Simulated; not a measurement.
{"formula": "NiRh4Ir2Pt2", "space_group": "C2/m", "property": "Mössbauer parameters", "of": {"nucleus": "193Ir"}, "method": {"name": "r²SCAN", "program": "dft", "known_error": "These runs use the DFT code's usual PAW data, as the ground state did."}, "notes": ["The hyperfine field rests on the calculated magnetic order, leaves out its orbital and dipolar parts, which can be as large, and isn't given as a value. It has hardly been tested at this nucleus, and may be several times off.", "Spin–orbit coupling is left out, which can move the gradients at and beside Ir and Pt. In our tests it moved some heavy elements' by next to nothing, and Bi's in Bi₂Se₃ by over half.", "The gradients are those of the magnetic state, whose order, uneven filling of the orbitals or slight distortion can give a site a gradient or an asymmetry that the structure's symmetry forbids.", "The line was fitted to shifts from −2.26 to +0.26 mm/s, so one outside that range may be further off.", "The remaining notes are on the crystal's structure and ground state.", "r²SCAN can give a metal moments that are too large, or that the real one lacks, and can choose the wrong order."], "values": {"sites": {"Ir": {"isomer_shift_mm_per_s": 0.35, "quadrupole_splitting_mm_per_s": -0.81, "Vzz_1e21_V_per_m2": -5.19, "asymmetry": 0.32, "Vzz_axis": "at 48° to its shortest bond (to Rh)", "contact_hyperfine_field_T": null}}}, "structure": {"cell": {"a": 11.446, "b": 3.817, "c": 6.041, "beta": 108.55}, "sites": [["Ni", "2a", 0, 0, 0], ["Rh", "4i", 0.2177, 0, 0.3248], ["Rh", "4i", 0.4442, 0, 0.6784], ["Ir", "4i", 0.3335, 0, 0.0025], ["Pt", "4i", 0.1111, 0, 0.6687]], "relaxed_in": "r²SCAN", "starting_structure": "a calculated one from the Alexandria database"}, "ground_state": {"method": "r²SCAN", "program": "dft", "energy_above_hull_meV_per_atom": 57, "magnetic_order": "antiferromagnetic"}, "notes_on_the_results": {"notes": ["The parameters are for atoms at rest. Velocities are for the γ ray of 73 keV. The splitting has the sign of eQVzz, for the ground level's tabulated quadrupole moment Q of +751 mb (Stone, IAEA, INDC(NDS)-0833, 2021).", "At Ir the calculation gives a contact hyperfine field of size 3.9 T.", "By Löwdin's projections in the DFT code, Ir's d orbitals hold 7.84 electrons, and dxy + dx²−y² − (dxz + dyz)/2 − dz² is −0.02, with z along the axis of Vzz. These counts move charge from anions to cations, so they compare only between sites with like neighbours, and to about 0.03 electron. A positive imbalance makes Vzz more positive, but uneven p orbitals, which aren't counted, often outweigh it.", "The isomer shift is against Ir metal, from the density at the nucleus by a straight line that is fitted to the measured shifts of 7 sites. So few sites make the known error itself unsure, and five of them are complex ions, which we calculated in salts of our own choice."]}, "run_times": {"this_property": ["r²SCAN single point with electric field gradients (18 atoms, 864 k-points, spin-polarised): 5.6 min on 16 vCPUs (Intel Xeon).", "r²SCAN single point with electric field gradients on a coarser k-mesh as a check (18 atoms, 432 k-points, spin-polarised): 4.2 min on 16 vCPUs (Intel Xeon).", "r²SCAN single point (18 atoms, 432 k-points, spin-polarised): 96 s on 16 vCPUs (AMD EPYC).", "Together these used 3.0 vCPU-hours."]}}